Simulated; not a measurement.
{"formula": "CaAgMnCl6", "space_group": "P-31c", "property": "band gap", "method": {"name": "HSE06, without phonons or spin–orbit coupling", "program": "dft", "known_error": "In our tests HSE06 and r²SCAN disagreed on which magnets are half-metals, as on Co₂MnSi and Co₂FeSi, and we have no test of one spin's gap against measurement."}, "notes": ["HSE06 exaggerates a metal's splitting of the spins, and can make a half-metal of one that really has no such gap, or no moments.", "The calculation keeps the crystal's symmetry, so it could miss a gap that needs orbitals or charges to order, or atoms to pair.", "The remaining notes are on the crystal's structure and ground state.", "r²SCAN+U can choose the wrong magnetic order, or give one to a crystal that really has none."], "caution": "The crystal's structure or ground state is in some doubt; see the notes after the results.", "values": {"band_gap_eV": 0.0, "gap_of_one_spin_eV": 4.88, "sizes_of_the_largest_moments_within_atomic_spheres_μB": {"Mn": 4.18, "Ag": 0.17}}, "structure": {"cell": {"a": 6.565, "c": 11.606}, "sites": [["Ag", "2b", 0, 0, 0], ["Ca", "2c", "1/3", "2/3", 0.25], ["Mn", "2d", "2/3", "1/3", 0.25], ["Cl", "12i", 0.0325, 0.3561, 0.6274]], "relaxed_in": "r²SCAN+U (U = 1.7 eV on Mn)", "starting_structure": "a calculated one from the Alexandria database"}, "ground_state": {"method": "r²SCAN+U", "program": "dft", "energy_above_hull_meV_per_atom": 33, "band_gap_eV": 0.0, "magnetic_order": "ferromagnetic"}, "notes_on_the_results": {"notes": ["The valence and conduction bands overlap, by at least 0.27 eV.", "It is a half-metal in HSE06: the minority spin has a gap of 4.88 eV, with the Fermi level about 0.8 eV above the gap's lower edge.", "In r²SCAN+U it is a half-metal too.", "The remaining notes are on the crystal's structure and ground state.", "The Mn ions lie on a symmetry axis and, by a rough count from the net moment, may have their d level partly filled. Uniform strains that split it led to no clearly lower state, but no run started from a Jahn–Teller distortion that alternates from ion to ion. So r²SCAN+U could have missed a gap that needs such a distortion, or an order of the orbitals or charges.", "The crystal comes out as a metal with its U, which suits insulators: a U favours moments, and an order of charges or orbitals that would open a gap can be missed."]}, "run_times": {"this_property": ["HSE06 single point with band energies (18 atoms, 48 k-points, bands at 12 k-points, spin-polarised): 3.2 min on 16 vCPUs (Intel Xeon).", "HSE06 single point with band energies (18 atoms, 48 k-points, bands at 12 k-points, spin-polarised): 1.8 min on 32 vCPUs (Intel Xeon).", "PBEsol+U single point, 2 runs (18 atoms, 12 k-points, spin-polarised): 11 to 12 s each on 4 vCPUs (Intel Xeon).", "PBEsol+U search for the lowest filling of the orbitals (18 atoms, 12 k-points, spin-polarised, light settings): 17 s on 4 vCPUs (Intel Xeon).", "Together these used 1.8 vCPU-hours."]}}